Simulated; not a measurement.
{"title": "Later ligand exchange, on hydroxylated α-Al₂O₃(0001), with 15.3 bridging OH per nm²: first Al(OiPr)₃ monomer binds at O–H and loses OiPr as iPrOH; and in this step the grafted group loses OiPr as iPrOH to another O–H", "sort": "later ligand exchange", "process": "Steps of this sort occur in a precursor's half-cycle of atomic layer deposition. These molecules and this surface are one of many combinations that were calculated for comparison, and need not be a working process.", "equation": "O–H* + O–Al(OiPr)₂* → (O)₂Al(OiPr)* + iPrOH", "notation": "A star marks what is bound to the surface. The atoms before a grafted atom count the surface's hydrogens that its ligands have taken, and it may be bonded to more. OiPr is isopropoxo.", "surface": "hydroxylated α-Al₂O₃(0001), with 15.3 bridging OH per nm², carrying the product of O–H* + Al(OiPr)₃ → O–Al(OiPr)₂* + iPrOH. Its Al atom is bonded to one O and two OH of the face's own", "molecules": ["Al(OiPr)₃, triisopropoxoaluminium", "iPrOH, isopropanol"], "series": [{"series": "on several surfaces: first Al(OiPr)₃ monomer binds at X–H and loses OiPr as iPrOH; and in this step the grafted group loses OiPr as iPrOH to another X–H", "what_changes": "the surface", "here": "hydroxylated α-Al₂O₃(0001), with 15.3 bridging OH per nm²"}, {"series": "on hydroxylated α-Al₂O₃(0001), with 15.3 bridging OH per nm²: first AlL₃ binds at O–H and loses L as HL; and in this step the grafted group loses L as HL to another O–H", "what_changes": "the ligand L", "here": "OiPr"}, {"series": "on hydroxylated α-Al₂O₃(0001), with 15.3 bridging OH per nm²: Al(OiPr)₃ monomer loses one OiPr after another, the first as it arrives from the gas", "what_changes": "the number of ligands already lost", "here": 1}], "method": {"slab": "The slab was cut from the bulk crystal, with 4 Al–O₃–Al layers, of which the lowest is held. Each outer Al was replaced by three H. Its back is bare and relaxed. The cell has r²SCAN+rVV10's own lattice constants. For this record DFT relaxed all but the 35 held atoms of the slab's 176 (Al₅₀C₆H₃₄O₈₆), in a periodic cell of 12.58 by 12.58 Å at 120° (1.37 nm²) that is 25 Å high. Any DFT that went into making the slab beforehand, as for its lattice constants, was done in our DFT code, another plane-wave PAW code.", "dft": "Plane-wave PAW DFT in VASP 6.6.1, with a cutoff of 500 eV, the Γ point alone, Gaussian smearing of 0.01 eV and a dipole correction. Each gas is one molecule in a box, at the same cutoff. The PAW datasets are VASP's Al, C_GW_new, H_GW and O_GW_new, whose projectors are applied in real space on slabs. Structures were converged on r²SCAN+rVV10's own forces, to 0.03 eV/Å unless a doubt says otherwise, by our optimiser, in which a learned potential only chooses the next point. Each energy is then a single point from a fresh start, with its total moment held at a whole number. Where a closed shell on a slab had orbitals that polarise easily, or a narrow gap, a start with opposed moments was tried too, and a triplet if that won, if the gap was narrow or, in r²SCAN+rVV10, if one atom had filled and empty levels close together. A molecule with a small gap was tried at other total moments. Other methods began from r²SCAN+rVV10's moments, and on a slab kept an open shell's total. The lowest state is given, and that search can miss a lower one. The values in HSE06-D3(BJ), rev-vdW-DF2 and RPBE are such single points on r²SCAN+rVV10's structures, and not those methods' own minima or saddles. RPBE has no dispersion term, so can put a state that dispersion binds, as it does a large adsorbed molecule, far too high. Short launches in RPBE start each run, seed its spins, and print the charges of r²SCAN+rVV10's orbitals, which they then hold still. Their energies and forces, of which VASP can warn, aren't used.", "search": "Paths were searched with the potential PET-MAD (PET-MAD-S 1.6, learned from r²SCAN without spin), with D3(BJ) added. From 18 choices of reacting atoms it relaxed 224 poses with the bonds half made, tried to climb from 32 of them to saddles, and drove the bonds from 20 other starts, and found 38 paths, repeats included. The choices were of these sorts: at an OH bonded to three Al, with that group's own hydrogen; at an OH bonded to two Al, with that group's own hydrogen; at an OH bonded to three Al, with the proton of a neighbour, an OH bonded to two Al; at an OH bonded to two Al, with the proton of a neighbour, an OH bonded to two Al; at an OH bonded to three Al, with the proton of a neighbour, an OH bonded to three Al. A second learned potential made 192 further searches for saddles. 7 of the lowest paths were then tried in DFT. The record gives one that runs downhill from the gas if there is one, and otherwise the lowest, preferring those without side reactions. Each saddle has a negative curvature in DFT, and was followed down on both sides. A lower path, or another reaction altogether, may exist.", "zero_point_terms": "They are harmonic, from the vibrations of 20 atoms at and around the reacting bonds, with all the others held. Each is for r²SCAN+rVV10's own states, and needn't suit a method whose value is between others. DFT's are from central differences of 0.03 Å, which soften the turning of an X–H, so that a free H₂'s or HF's reads up to about 200i cm⁻¹. "}, "known_errors": ["This sort of step missed our check against measurements. Against 4 measured apparent activation energies, of silanes with silica's OH and of water with Al–CH₃, with zero-point terms added, r²SCAN+rVV10 was off by 0.27 eV on average (31% of their mean size), and too low in 2. On the same structures the error was 0.26 eV (30%) in HSE06-D3(BJ), 0.28 eV (33%) in rev-vdW-DF2, 0.48 eV (56%) in RPBE. Of 5 differences over 0.3 eV between those cases, r²SCAN+rVV10 had the right sign in 3, and was off by 0.45 eV (55%) on average. One reference was measured in supercritical CO₂, and one is our slope through two measured rates. No barrier of a metal precursor, or on a nitride, was checked. As a rough test of energies, one molecule's ligand exchanges in r²SCAN+rVV10 released this share of a whole cycle's measured heat, which includes the film's condensation: 72% for Al₂O₃. These checks, and any counts of repeated searches, are from calculations in our DFT code, another code. On our DFT code's structures for 81 cases, VASP's barriers and energies differed from that code's by a mean 0.016 eV in r²SCAN+rVV10 (1.4% of their mean size), by 0.009 eV or less in HSE06-D3(BJ) and RPBE (under 1%), and by 0.031 eV in rev-vdW-DF2 (3%). In the 38 quickest of 64 cases that were repeated whole, r²SCAN+rVV10's values differed by a median 0.013 eV (1%). But three of those searches ended with another path or site, and had values up to fourfold, or 1.5 eV, apart.", "In 97 random steps of this kind, searched with one potential, a second search with twice the tries found a path more than 0.1 eV lower, or one with no barrier, in 16, where barriers averaged 0.9 eV. Three slower ones hadn't ended, and neither search can find a mechanism that wasn't among its routes.", "In our DFT code, a finer k-mesh moved barriers and reaction energies by under 0.01 eV on average (under 1%), and by 0.17 eV at most.", "Energies are electronic ones, extrapolated to no smearing, with no zero-point, thermal or entropy terms and no spin–orbit coupling. They hold for this slab and coverage, and the slab's size wasn't varied for this case."], "reacting_bonds": {"site_and_mechanism": "at an OH bonded to three Al, with that group's own hydrogen", "bonds_to_form": ["H144–O169"], "bonds_to_break": ["O124–H144"], "bonds_free_to_break_or_stay": ["Al154–O169"]}, "outcome": "One saddle was found on the path. The path's largest rise is from the path's end to the products apart.", "values": [{"quantity": "barrier", "definition": "The energy of the saddle less that of the surface before the step.", "eV": {"r²SCAN+rVV10": 0.38, "HSE06-D3(BJ)": 0.4, "rev-vdW-DF2": 0.36, "RPBE": 0.32}, "agreement": "The slab's 3 methods with dispersion span 0.04 eV, or 11% of r²SCAN+rVV10's value.", "zero_point_term_to_add_eV": {"r²SCAN+rVV10": -0.09}}, {"quantity": "reverse barrier", "definition": "The energy of the saddle less that of the path's end.", "eV": {"r²SCAN+rVV10": 0.54, "HSE06-D3(BJ)": 0.63, "rev-vdW-DF2": 0.52, "RPBE": 0.71}, "agreement": "The slab's 3 methods with dispersion span 0.11 eV, or 20% of r²SCAN+rVV10's value.", "zero_point_term_to_add_eV": {"r²SCAN+rVV10": -0.1}}, {"quantity": "largest rise", "definition": "Each method's own largest rise from one state to a later one, between the reactants and the products, among the states that it calculated. In r²SCAN+rVV10 it's from the path's end to the products apart.", "eV": {"r²SCAN+rVV10": 0.91, "HSE06-D3(BJ)": 0.89, "rev-vdW-DF2": 0.84, "RPBE": 0.32}, "agreement": "The slab's 3 methods with dispersion span 0.07 eV, or 8% of r²SCAN+rVV10's value.", "zero_point_term_to_add_eV": {"r²SCAN+rVV10": -0.04}}, {"quantity": "reaction energy", "definition": "The energy of the products apart less that of the surface before the step. It's negative where the step releases energy. The surface after was relaxed from this path's end, and may not be in its lowest form.", "eV": {"r²SCAN+rVV10": 0.75, "HSE06-D3(BJ)": 0.66, "rev-vdW-DF2": 0.68, "RPBE": -0.37}, "agreement": "The slab's 3 methods with dispersion agree on the sign, and span 0.09 eV, or 12% of r²SCAN+rVV10's value. RPBE, without dispersion, has the opposite sign to r²SCAN+rVV10.", "zero_point_term_to_add_eV": {"r²SCAN+rVV10": -0.03}}, {"quantity": "reaction energy to the lowest product found", "definition": "The same equation's energy, to the lowest product of a separate search over sites and conformers, which a learned potential proposed and DFT relaxed. No path to that product was calculated. This case's series take this value. Its route or site, before it relaxed: at an OH bonded to three Al, with that group's own hydrogen. In it O124 is bonded to Al154, Al110 and Al103; Al154 is bonded to O169, O124, O128 and O116.", "eV": {"r²SCAN+rVV10": 0.69, "HSE06-D3(BJ)": 0.59, "rev-vdW-DF2": 0.62, "RPBE": -0.35}, "agreement": "The slab's 3 methods with dispersion agree on the sign, and span 0.10 eV, or 14% of r²SCAN+rVV10's value. RPBE, without dispersion, has the opposite sign to r²SCAN+rVV10."}, {"quantity": "reaction energy before anything leaves", "definition": "The energy of the path's end less that of the surface before the step.", "eV": {"r²SCAN+rVV10": -0.16, "HSE06-D3(BJ)": -0.23, "rev-vdW-DF2": -0.16, "RPBE": -0.4}, "agreement": "The slab's 3 methods with dispersion agree on the sign, and span 0.07 eV, or 44% of r²SCAN+rVV10's value. RPBE, without dispersion, has the same sign as r²SCAN+rVV10.", "zero_point_term_to_add_eV": {"r²SCAN+rVV10": 0.01}}, {"quantity": "desorption energy of what leaves", "definition": "The energy of the products apart less that of the path's end. It includes the surface's relaxation afterwards, and no barrier to it was searched for.", "eV": {"r²SCAN+rVV10": 0.91, "HSE06-D3(BJ)": 0.89, "rev-vdW-DF2": 0.84, "RPBE": 0.03}, "agreement": "The slab's 3 methods with dispersion agree on the sign, and span 0.07 eV, or 8% of r²SCAN+rVV10's value.", "zero_point_term_to_add_eV": {"r²SCAN+rVV10": -0.04}}], "rate_constants": {"about": "log₁₀ of rates in s⁻¹ over one saddle at one site, by harmonic transition-state theory. Each takes its method's energies, and r²SCAN+rVV10's quantum vibrations of the atoms that the zero-point terms cover, with those under 50 cm⁻¹ raised to that. The spread is that of the methods with dispersion. It isn't the whole error, since tunnelling, other paths, anharmonic motion and the other atoms' entropy are left out. None is given where a barrier is too low for the theory, or from a molecule that the method binds by under 3kT. They haven't been checked against measurements, and aren't rates of growth or etching.", "tables": [{"of": "From the surface before the step over the saddle. The products lie above this saddle, so the whole step can be far slower.", "rates": [{"celsius": 100, "log10_per_second": {"r²SCAN+rVV10": 8.8, "HSE06-D3(BJ)": 8.5, "rev-vdW-DF2": 9.0, "RPBE": 9.6}, "spread_in_decades": 0.5}, {"celsius": 200, "log10_per_second": {"r²SCAN+rVV10": 9.6, "HSE06-D3(BJ)": 9.4, "rev-vdW-DF2": 9.8, "RPBE": 10.3}, "spread_in_decades": 0.4}, {"celsius": 300, "log10_per_second": {"r²SCAN+rVV10": 10.2, "HSE06-D3(BJ)": 10.0, "rev-vdW-DF2": 10.3, "RPBE": 10.7}, "spread_in_decades": 0.3}, {"celsius": 400, "log10_per_second": {"r²SCAN+rVV10": 10.6, "HSE06-D3(BJ)": 10.4, "rev-vdW-DF2": 10.7, "RPBE": 11.0}, "spread_in_decades": 0.3}]}, {"of": "Backwards from the path's end over the saddle. The molecule can desorb instead, so this doesn't rank gases by how readily they react.", "rates": [{"celsius": 100, "log10_per_second": {"r²SCAN+rVV10": 6.3, "HSE06-D3(BJ)": 5.1, "rev-vdW-DF2": 6.6, "RPBE": null}, "spread_in_decades": 1.5}, {"celsius": 200, "log10_per_second": {"r²SCAN+rVV10": 7.6, "HSE06-D3(BJ)": 6.6, "rev-vdW-DF2": 7.8, "RPBE": null}, "spread_in_decades": 1.2}, {"celsius": 300, "log10_per_second": {"r²SCAN+rVV10": 8.4, "HSE06-D3(BJ)": 7.6, "rev-vdW-DF2": 8.6, "RPBE": null}, "spread_in_decades": 1.0}, {"celsius": 400, "log10_per_second": {"r²SCAN+rVV10": 9.0, "HSE06-D3(BJ)": 8.3, "rev-vdW-DF2": 9.1, "RPBE": null}, "spread_in_decades": 0.8}]}]}, "notes": ["HSE06-D3(BJ)'s exact exchange is on VASP's coarser grid (PRECFOCK = Fast). "], "states": {"about": "All of these are r²SCAN+rVV10's, unless a key names another method. An atom's number is its place in the cell, and a bonded neighbour is any atom within about 1.3 times the sum of the covalent radii, which at a saddle can be a mere contact. Energies count from the surface before the step, with any arriving gas far away. An imaginary wavenumber is from DFT's curvature along a direction that the optimiser's model gave, so its size is roughly a lower limit. Stiff vibrations are the harmonic ones above 1300 cm⁻¹, of the atoms around the reacting bonds alone. A slab's gap and edges are those of the whole thin slab at its k-points, surface states and underside included, so they aren't the material's own. Where a molecule has no bound empty level, its LUMO is a state of its box. The dipole is the whole cell's, and is positive where its positive end is on top. Bader's charges are from VASP's smooth valence density, in basins that critic2 found, and in tests lay up to 0.23 e from those of our DFT code (about 6% of Si's, and 10% of H's). ", "in_order": [{"state": "the surface before the step", "is": "a minimum", "energy_eV": 0.0, "lengths_Å": {"H144–O169": 2.35, "O124–H144": 0.97, "Al154–O169": 1.8}, "bonded_neighbours_Å": {"O124": "H144 0.97, Al110 1.92, Al154 2.00, Al103 2.04", "H144": "O124 0.97", "Al154": "O128 1.73, O169 1.80, O158 1.80, O116 1.99, O124 2.00", "O169": "C167 1.40, Al154 1.80"}, "bader_charges_e": {"O124": -1.5, "H144": 0.64, "Al154": 2.5, "O169": -1.37}, "gap_eV": {"r²SCAN+rVV10": 4.8, "HSE06-D3(BJ)": 5.52}, "band_edges_from_the_vacuum_eV": {"r²SCAN+rVV10": {"highest_filled": -5.58, "lowest_empty": -0.78}, "HSE06-D3(BJ)": {"highest_filled": -6.36, "lowest_empty": -0.84}}, "dipole_e_Å": 0.51}, {"state": "the path's start", "is": "a minimum", "energy_eV": 0.01, "lengths_Å": {"H144–O169": 2.22, "O124–H144": 0.97, "Al154–O169": 1.79}}, {"state": "the saddle", "is": "a saddle", "energy_eV": 0.38, "lengths_Å": {"H144–O169": 1.15, "O124–H144": 1.29, "Al154–O169": 1.96}, "angles_deg": {"O124–H144–O169": 138, "Al154–O169–H144": 74}, "imaginary_wavenumber_per_cm": 615, "bonded_neighbours_Å": {"O124": "Al110 1.85, Al154 1.90, Al103 1.94", "H144": "O169 1.15, Al154 1.99", "Al154": "O128 1.74, O158 1.80, O116 1.89, O124 1.90, O169 1.96, H144 1.99", "O169": "H144 1.15, C167 1.44, Al154 1.96"}, "bader_charges_e": {"O124": -1.57, "H144": 0.63, "Al154": 2.5, "O169": -1.31}, "gap_eV": {"r²SCAN+rVV10": 5.0, "HSE06-D3(BJ)": 5.69}, "dipole_e_Å": 0.76}, {"state": "the path's end", "is": "a minimum", "energy_eV": -0.16, "lengths_Å": {"H144–O169": 0.99, "O124–H144": 3.16, "Al154–O169": 4.27}, "bonded_neighbours_Å": {"O124": "Al154 1.72, Al110 1.80, Al103 1.89", "H144": "O169 0.99", "Al154": "O124 1.72, O158 1.73, O128 1.73, O116 1.85", "O169": "H144 0.99, C167 1.43"}, "bader_charges_e": {"O124": -1.65, "H144": 0.65, "Al154": 2.48, "O169": -1.24}, "gap_eV": {"r²SCAN+rVV10": 5.03, "HSE06-D3(BJ)": 5.74}, "dipole_e_Å": 0.5}, {"state": "the surface after the step", "is": "a minimum", "stiff_vibrations_per_cm": [3682], "bonded_neighbours_Å": {"O124": "Al154 1.72, Al110 1.80, Al103 1.89", "Al154": "O124 1.72, O158 1.73, O128 1.74, O116 1.84"}, "bader_charges_e": {"O124": -1.65, "Al154": 2.48}, "gap_eV": {"r²SCAN+rVV10": 4.99, "HSE06-D3(BJ)": 5.72}, "band_edges_from_the_vacuum_eV": {"r²SCAN+rVV10": {"highest_filled": -5.84, "lowest_empty": -0.85}, "HSE06-D3(BJ)": {"highest_filled": -6.64, "lowest_empty": -0.92}}, "dipole_e_Å": 0.52}, {"state": "the leaving gas", "is": "a molecule of C₃H₈O", "lengths_Å": {"H144–O169": 0.96}, "bonded_neighbours_Å": {"H144": "O169 0.96", "O169": "H144 0.96, C167 1.43"}, "bader_charges_e": {"H144": 0.62, "O169": -1.19}, "homo_lumo_gap_eV": {"r²SCAN+rVV10": 6.25, "HSE06-D3(BJ)": 6.87}}]}, "structures": {"about": "Positions in Å of the reacting groups and the atoms that hold them, with the vacuum along +z. The slab is periodic in its plane, so two bonded atoms may be printed a cell apart. The minima and saddles are r²SCAN+rVV10's.", "the path's start": "Al103 5.41 8.31 11.35; Al110 2.66 7.78 11.69; O116 6.00 5.21 12.71; O124 4.24 7.29 12.62; O128 3.19 4.65 12.58; H144 4.19 7.85 13.41; Al154 4.29 5.49 13.62; O158 5.07 4.31 14.75; C166 4.33 8.36 15.69; C167 3.53 7.09 15.97; C168 2.21 7.41 16.64; O169 3.28 6.37 14.79; H170 3.76 9.03 15.03; H171 5.30 8.12 15.22; H172 4.55 8.91 16.62; H173 4.14 6.48 16.66; H174 2.35 7.95 17.58; H175 1.60 8.04 15.97; H176 1.65 6.49 16.84", "the saddle": "Al103 5.38 8.29 11.41; Al110 2.69 7.78 11.70; O116 6.04 5.20 12.67; O124 4.23 7.28 12.59; O128 3.17 4.68 12.61; H144 3.88 7.49 13.82; Al154 4.38 5.60 13.47; O158 5.00 4.52 14.77; C166 4.98 8.58 15.77; C167 4.10 7.37 16.00; C168 2.91 7.67 16.89; O169 3.61 6.87 14.74; H170 4.40 9.39 15.31; H171 5.83 8.33 15.13; H172 5.37 8.96 16.72; H173 4.71 6.57 16.45; H174 3.24 8.02 17.88; H175 2.30 8.45 16.43; H176 2.30 6.78 17.03", "the path's end": "Al103 5.37 8.29 11.43; Al110 2.71 7.79 11.70; O116 6.04 5.18 12.69; O124 4.22 7.35 12.58; O128 3.20 4.69 12.58; H144 1.86 8.79 14.10; Al154 4.38 5.76 13.25; O158 4.58 5.55 14.95; C166 3.59 9.10 15.79; C167 2.10 8.90 16.06; C168 1.43 10.19 16.52; O169 1.44 8.39 14.90; H170 3.73 9.90 15.05; H171 4.04 8.19 15.39; H172 4.11 9.39 16.70; H173 1.98 8.13 16.84; H174 1.86 10.54 17.46; H175 1.58 10.98 15.77; H176 0.36 10.03 16.66"}, "run_times": ["search for the lowest product with the learned potential PET-MAD and D3(BJ), 2 runs (176 to 188 atoms): 743 to 1,068 s each on 16 vCPUs (AMD EPYC).", "first guesses at the step's saddles with the learned potential PET-MAD and D3(BJ), 2 runs (176 to 188 atoms): 617 to 1,052 s each on 16 vCPUs (AMD EPYC, Intel Xeon).", "relaxations with a learned potential, and not DFT, 2 runs (164 to 176 atoms): 24 to 61 s each on one shared H100.", "checks of the proposed structures with the learned potential PET-MAD and D3(BJ), 3 runs (176 to 188 atoms): 69 to 248 s each on 8 vCPUs (AMD EPYC, Intel Xeon).", "r²SCAN+rVV10 relaxation in VASP, with the learned potential PET-MAD choosing the steps, 11 runs (154 to 176 atoms): 325 to 747 s each on 32 vCPUs (AMD EPYC, Intel Xeon).", "r²SCAN+rVV10 single point in VASP, after a rough start in RPBE, 14 runs (154 to 176 atoms): 291 to 499 s each on 32 vCPUs (AMD EPYC, Intel Xeon).", "r²SCAN+rVV10 relaxation of a molecule in VASP, with the learned potential PET-MAD choosing the steps, 4 runs (12 to 34 atoms): 153 to 4,652 s each on 8 vCPUs (AMD EPYC).", "r²SCAN+rVV10 single point of a molecule in VASP, after a rough start in RPBE, 3 runs (12 to 34 atoms): 140 to 392 s each on 8 vCPUs (AMD EPYC, Intel Xeon).", "relaxations with the learned potential PET-MAD and D3(BJ), 2 runs (164 to 176 atoms): 148 to 311 s each on 16 vCPUs (Intel Xeon).", "search for the step's paths with the learned potential PET-MAD and D3(BJ) (176 atoms): 6,311 s on 16 vCPUs (AMD EPYC).", "searches for saddles and their ends with a learned potential, and not DFT, 3 runs (176 atoms): 16 to 159 s each on one shared H100.", "turning groups about their bonds, with no energies: 3 s on 4 vCPUs (AMD EPYC).", "r²SCAN+rVV10 search for saddles and their ends in VASP, with the learned potential PET-MAD choosing the steps (176 atoms): 11,243 s on 32 vCPUs (AMD EPYC).", "rev-vdW-DF2 single point in VASP, after a rough start in RPBE, 5 runs (164 to 176 atoms): 314 to 455 s each on 16 vCPUs (AMD EPYC, Intel Xeon).", "RPBE single point in VASP, after a rough start in RPBE, 5 runs (164 to 176 atoms): 266 to 333 s each on 16 vCPUs (AMD EPYC, Intel Xeon).", "HSE06-D3(BJ) single point in VASP, after a rough start in RPBE, 5 runs (164 to 176 atoms): 694 to 1,222 s each on 32 vCPUs (AMD EPYC, Intel Xeon).", "rev-vdW-DF2 single point of a molecule in VASP, after a rough start in RPBE (12 atoms): 47 s on 8 vCPUs (Intel Xeon).", "RPBE single point of a molecule in VASP, after a rough start in RPBE (12 atoms): 23 s on 8 vCPUs (Intel Xeon).", "HSE06-D3(BJ) single point of a molecule in VASP, after a rough start in RPBE (12 atoms): 38 s on 8 vCPUs (Intel Xeon).", "r²SCAN+rVV10 force constants by finite differences in VASP, 4 runs (164 to 176 atoms): 4,591 to 15,101 s each on 32 vCPUs (AMD EPYC, Intel Xeon).", "r²SCAN+rVV10 force constants by finite differences in VASP (12 atoms): 2,425 s on 8 vCPUs (Intel Xeon)."]}